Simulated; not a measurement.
{"formula": "HfZr3O8", "space_group": "I-42m", "property": "doping limits", "method": {"name": "r²SCAN supercells of the charged native defects, at one k-point, corrected for their size, and set against HSE06's band edges, with the energies of some that come near setting a limit from a larger supercell of 144 atoms", "program": "VASP 6.6.1, with our DFT code for the band edges and the permittivity, and pydefect 0.10.1 for the correction", "known_error": "Where two crystals' limits differed by 0.75 eV or more, the one with the lower value had reached the higher measured carrier density in 26 of 26 p-type pairs, mostly against three oxides, and 36 of 47 n-type ones, and in wide gaps the limits can be too hopeful by 0.7 eV or more."}, "notes": ["The limits are from vacancies of Hf, Zr and O; interstitial Hf, Zr and O; the antisites O on Hf, O on Zr, Hf on O and Zr on O. Net charges are in brackets, with any spin. With its electrons paired, each is taken at its usual charges, or, if it has none, at growing charges of both signs, up to one that is too great for it, and beyond 4 only as far as its ions' full charges lead. Unpaired electrons are tried where one of those states has a level for them. A listed state needn't be the defect's stable one anywhere in the gap, and at a high charge may include carriers that the host traps beside it. The supercell has 60 atoms, and its images lie 9.6 Å apart. There, at one mean-value k-point, away from Γ, VASP relaxed 108 defect structures with PBEsol, and then, with r²SCAN, each defect's best at each charge that it held. A relaxation stops, often at its first step in the second functional, once it is predicted to gain under 4 meV more in the first or 8 meV in the second, and that gain is counted. One that runs out of steps may have up to 50 meV left. The size correction (after Kumagai and Oba) uses a static permittivity of 18 to 86 by axis.", "A limit is the Fermi level at which the first of these native defects costs nothing, and says nothing of whether a dopant dissolves or is shallow.", "The remaining notes are on the crystal's structure and ground state.", "The gap in r²SCAN is typically 20 to 30% too narrow, by our tests."], "values": {"host_band_gap_eV": 5.83, "p_type_limit_above_valence_band_eV": 1.91, "n_type_limit_below_conduction_band_eV": null, "growth_for_these_limits": "the best for each doping"}, "structure": {"cell": {"a": 5.084, "c": 10.444}, "sites": [["Hf", "2a", 0, 0, 0], ["Zr", "2b", 0, 0, 0.5], ["Zr", "4d", 0, 0.5, 0.25], ["O", "8i", 0.2487, 0.2487, 0.098], ["O", "8i", 0.2501, 0.2501, 0.8487]], "relaxed_in": "r²SCAN", "starting_structure": "an ordered model of a disordered alloy, made by putting other elements into a structure from the Materials Project or the Crystallography Open Database and relaxing it with the learned potential PET-OMat"}, "ground_state": {"method": "r²SCAN", "program": "our DFT code", "energy_above_hull_meV_per_atom": 32, "magnetic_order": "none"}, "notes_on_the_results": {"notes": ["Aligned by the mean electrostatic potential, HSE06's valence-band top lies 0.71 eV below r²SCAN's, and its conduction-band bottom 0.41 eV above r²SCAN's, whose gap is 4.71 eV with the supercell's settings. These values leave out spin–orbit coupling, which hardly changes the ground state's gap. HSE06 can make a gap this wide too narrow, and both limits too hopeful. In our tests the limits were up to 0.7 eV too hopeful in main-group oxides and nitrides, and the gaps fell shortest in salts, while those of titanates and a tantalate were about right. The chemical potentials are bounded by the crystal's competing phases, calculated in our DFT code with r²SCAN at 0 K, and by O₂ at 1000 K and 1 bar, with free energies from CODATA and the NIST-JANAF tables. Any lower form of its own formula is ignored. These energies put the crystal 32 meV per atom above its competing phases of other formulas, so it is taken as level with them, which narrows the chemical potentials' range or fixes them.", "With r²SCAN, VASP also relaxed the defects that come within 0.2 eV of setting the p-type limit in a larger supercell, of 144 atoms whose images lie 12.0 Å apart, and corrected them likewise. That changed their energies by −0.04 eV for the O vacancy (2+). The results include those changes, while the structures and the other defects' energies are the first cell's. The first cell alone gave a p-type limit of 1.89 eV. In our tests, doubling the cell once more moved such defects' pinning levels by 0.03 eV on average, either way, and by 0.16 at most.", "p-type limit: 1.91 eV, counted from the valence-band top into the gap. With the Fermi level there, the O vacancy (2+) costs nothing. This is with chemical potentials, counted from the elements at 0 K, of −9.21 eV for Hf, −9.03 eV for Zr and −1.10 eV for O, in equilibrium with O₂ gas at 1000 K and 1 bar, solid HfO₂ from the Materials Project and solid ZrO₂ from the Materials Project.", "In that growth, with the Fermi level at the valence-band top, the formation energies, in the order in which the donors would pin it, are −3.81 eV for the O vacancy (2+), −7.96 eV for Hf on O (6+), −7.51 eV for Zr on O (6+), −3.19 eV for interstitial Hf (4+), −3.83 eV for Zr on O (5+, spin 1/2), −3.81 eV for Hf on O (5+, spin 1/2), −2.85 eV for interstitial Zr (4+), 0.19 eV for Zr on O (4+, spin 1), 0.27 eV for Hf on O (4+, spin 1), 0.45 eV for interstitial Hf (3+, spin 1/2), 0.49 eV for interstitial Zr (3+, spin 1/2), 4.02 eV for O on Hf (3+, spin 1/2), 4.23 eV for Zr on O (3+, spin 1/2), 4.49 eV for Hf on O (3+, spin 1/2), 4.92 eV for O on Zr (2+), 5.93 eV for O on Hf (2+, spin 1), 8.23 eV for Zr on O (2+), 8.68 eV for Hf on O (2+), 5.86 eV for O on Zr (+, spin 1/2), 6.68 eV for O on Hf (+, spin 1/2), 12.76 eV for Zr on O (+, spin 1/2) and 13.32 eV for Hf on O (+, spin 1/2). Around the O vacancy (2+), its nearest Hf (at first 2.06 Å away) moves about 0.25 Å outwards, and its 3 nearest Zr (at first 2.08 to 2.40 Å away) move about 0.15 Å outwards.", "n-type limit: not settled, since the whole cell rearranged around one form of O on Zr (6−), which might pin first. The structures that did settle put it at 0.47 eV or more, counted from the conduction-band bottom into the gap. With the Fermi level at that value, the Zr vacancy (5−, spin 1/2) costs nothing. This is with chemical potentials, counted from the elements at 0 K, of −0.57 eV for Hf, −0.39 eV for Zr and −5.42 eV for O, in equilibrium with solid HfO₂ from the Materials Project, solid ZrO₂ from the Materials Project and solid ZrO (structure by analogy). The limit depends on how stable solid ZrO really is, for which only a predicted structure was used.", "In that growth, with the Fermi level at the conduction-band bottom, the formation energies, in the order in which the acceptors would pin it, are −2.33 eV for the Zr vacancy (5−, spin 1/2), −1.76 eV for the Zr vacancy (4−), −1.40 eV for the Hf vacancy (4−), 0.19 eV for interstitial O (2−), 4.55 eV for O on Zr (6−), 5.31 eV for O on Zr (5−, spin 1/2), 3.65 eV for Hf on O (3−, spin 1/2), 3.79 eV for the Zr vacancy (3−, spin 1/2), 4.06 eV for the Hf vacancy (3−, spin 1/2), 2.87 eV for Zr on O (2−), 5.82 eV for O on Zr (4−), 3.50 eV for Hf on O (2−), 7.31 eV for O on Hf (4−, spin 1), 8.79 eV for O on Zr (3−, spin 1/2), 8.84 eV for O on Hf (3−, spin 1/2), 3.87 eV for Zr on O (−, spin 1/2), 4.50 eV for interstitial O (−, spin 1/2), 4.54 eV for Hf on O (−, spin 1/2), 12.31 eV for O on Zr (2−), 12.37 eV for O on Hf (2−), 16.24 eV for O on Zr (−, spin 1/2) and 16.27 eV for O on Hf (−, spin 1/2). Where a defect costs more at a greater charge, by these energies it never takes that charge with the Fermi level in the gap. For interstitial O (3−), a lower form of O on Hf (4−, spin 1), O on Hf (6−), O on Hf (5−), a lower form of O on Zr (4−) and a lower form of O on Zr (5−, spin 1/2) there is only a rough estimate from PBEsol, by which each would pin the Fermi level later. Around the Zr vacancy (5−, spin 1/2), its 8 nearest O (at first 2.08 to 2.39 Å away) move about 0.25 Å outwards.", "O on Hf (4+), O on Zr (4+) and O on Zr (3+) are left out, since each doesn't hold that charge here, and takes electrons from the valence band or from distant atoms. Hf on O (4−), Zr on O (4−) and Zr on O (3−) are left out, since each doesn't hold that charge here, and gives electrons to the conduction band or to distant atoms. Whether a defect holds a charge was tested only in PBEsol or r²SCAN, so a state that is left out might be held with the Fermi level between r²SCAN's band edge and HSE06's. A hole or an electron in a wide orbital that is made of a band's own states is taken to move with that band's edge from r²SCAN to HSE06. The formation energies above include that change, which is 0.71 eV for the Hf vacancy (3−, spin 1/2) and 0.71 eV for the Zr vacancy (3−, spin 1/2)."]}, "run_times": {"this_property": ["Our DFT code, HSE06 single point with band energies (12 atoms, 75 k-points, bands at 7 k-points): 78 s on 16 vCPUs (AMD EPYC).", "Our DFT code, r²SCAN single point with band energies (12 atoms, 147 k-points, bands at 4 k-points): 10 s on 4 vCPUs (AMD EPYC).", "Our DFT code, r²SCAN DFPT Γ-point phonons, permittivity and Born charges with their ground state (12 atoms, 75 k-points, 75-point k-mesh for the density and further k-points of its own for the field's response): 21 s on 16 vCPUs (AMD EPYC).", "pydefect, finite-size charge corrections, 159 runs: 1 to 4 s each on 4 vCPUs (AMD EPYC), summing to 5.7 min.", "Its runs, timed or not, include those on the perfect crystal, and any on an element, but not those behind its hull of competing phases."]}}